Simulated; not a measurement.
{"formula": "Cu3MnV4O14", "space_group": "P1", "property": "band gap and magnetic moments under pressure", "method": {"name": "r²SCAN+U (U = 1.7 eV on Mn and 1 eV on V), from cells of slightly less and more volume with the shape and atoms relaxed, at 0 K", "program": "dft", "known_error": "In our tests of r²SCAN on nine mostly stiff crystals without moments, the gap's dE/d ln V was on average 1.0 eV from the measured one and its dE/dP 7 meV per GPa, though a soft crystal's error per GPa can be many times that, and those tests say nothing of a magnet's slopes."}, "notes": ["The remaining notes are on the crystal's structure and ground state.", "r²SCAN binds monovalent Cu in oxides too weakly against divalent Cu and the metal, by about 0.1 eV for each Cu atom in our test against measurement. So it makes Cu₂O unstable against CuO and Cu, though the real one is stable.", "r²SCAN+U can choose the wrong magnetic order, or give one to a crystal that really has none."], "caution": "Some of these results are doubtful; see the notes after them.", "values": {"gap_slope_with_pressure_meV_per_GPa": null, "gap_slope_with_log_volume_eV": null, "least_direct_gap_slope_with_log_volume_eV": null, "log_moment_slope_with_log_volume": null, "hydrostatic_bulk_modulus_GPa": null}, "structure": {"cell": {"a": 5.544, "b": 5.642, "c": 10.129, "alpha": 104.22, "beta": 103.7, "gamma": 92.72}, "sites": [["Cu", "1a", 0, 0, 0], ["Cu", "1a", 0.1458, 0.8512, 0.501], ["Cu", "1a", 0.6179, 0.6046, 0.5278], ["Mn", "1a", 0.7828, 0.4944, 0.0346], ["V", "1a", 0.3744, 0.7739, 0.2268], ["V", "1a", 0.3721, 0.6776, 0.7982], ["V", "1a", 0.8444, 0.2277, 0.3044], ["V", "1a", 0.935, 0.2267, 0.7249], ["O", "1a", 0.0455, 0.0724, 0.3894], ["O", "1a", 0.0827, 0.7725, 0.119], ["O", "1a", 0.1898, 0.8597, 0.8737], ["O", "1a", 0.2475, 0.3652, 0.7674], ["O", "1a", 0.3692, 0.7138, 0.3866], ["O", "1a", 0.3846, 0.7333, 0.6373], ["O", "1a", 0.5408, 0.0651, 0.2584], ["O", "1a", 0.5176, 0.5602, 0.1421], ["O", "1a", 0.6578, 0.7199, 0.91], ["O", "1a", 0.7468, 0.4021, 0.6485], ["O", "1a", 0.8413, 0.512, 0.4093], ["O", "1a", 0.8639, 0.2148, 0.8825], ["O", "1a", 0.9217, 0.2479, 0.1506], ["O", "1a", 0.9127, 0.9439, 0.6124]], "relaxed_in": "r²SCAN+U (U = 1.7 eV on Mn and 1 eV on V)", "starting_structure": "a guess, made by putting other elements into another crystal's structure, and relaxing or resizing it with learned potentials"}, "ground_state": {"method": "r²SCAN+U", "program": "dft", "energy_above_hull_meV_per_atom": 5, "band_gap_eV": 0.65, "magnetic_order": "antiferromagnetic"}, "notes_on_the_results": {"notes": ["Under pressure the structure rearranges, with atoms moving by up to 0.15 Å, so the numbers that follow may be far off, and don't count as results. With 2% less and more volume (steps of 0.02 in ln V), and the shape and atoms relaxed, in the same magnetic order, the pressure changes by +1.01 and −1.08 GPa, which is a bulk modulus of 52.1 GPa. Each 1% of volume changes a by 0.40%, b by 0.40% and c by 0.13%, and the angles too. The r²SCAN+U gap changes by −25 meV when squeezed and by +51 meV when stretched. Those make no single slope. The squeezed side alone gives a dE/d ln V of 1.27 eV and the stretched side 2.54, and neither counts as a result. The least direct gap changes by −23 meV when squeezed and by +48 meV when stretched. Those make no single slope. The squeezed side alone gives a dE/d ln V of 1.17 eV and the stretched side 2.40, and neither counts as a result. The integral of the spin density's size, which is 0.35 μB per atom, changes by −0.07% when squeezed and by +0.11% when stretched, so d ln m/d ln V is 0.05.", "The remaining notes are on the crystal's structure and ground state.", "The crystal has moments on Cu, which has no U, and in our tests on such compounds the gap in r²SCAN+U was typically a third of HSE06's."]}, "run_times": {"this_property": ["r²SCAN+U relaxation in a fixed cell, 11 runs (44 atoms, 72 k-points, spin-polarised): from 88 s (2 steps) to 4.5 min (6 steps) on 16 vCPUs (AMD EPYC), summing to 38 min.", "r²SCAN+U single point with band energies, 3 runs (44 atoms, 72 k-points, bands at 55 k-points, spin-polarised): 2.0 to 2.9 min each on 16 vCPUs (AMD EPYC), summing to 7.2 min.", "Together these used 12 vCPU-hours."]}}